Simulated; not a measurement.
{"formula": "SrGe3", "space_group": "I4/mmm", "property": "plasma frequency and Fermi velocity", "method": {"name": "r²SCAN", "program": "The DFT code and BoltzTraP2 26.3.1", "known_error": "In our tests on 28 metals, its plasma frequencies missed the measured ones by 13% in the median and were mostly too high, most of all in the magnets Fe and FeSn, at 1.7 and 2.6 times the measured."}, "notes": ["BoltzTraP2 interpolated the bands from 7610 irreducible k-points. The sums over the Fermi surface are at 300 K, without spin–orbit coupling. The plasma frequency is Drude's, unscreened. All electrons are taken to have one mean free path λ, which isn't calculated. Correlations that make electrons heavier are left out.", "The remaining notes are on the crystal's structure and ground state.", "A real form can lie above another if it is made at high pressure or temperature. DFT can also misrank two forms, as r²SCAN puts rutile above anatase, and hcp Co above bcc."], "caution": "The crystal's structure or ground state is in some doubt; see the notes after the results.", "values": {"plasma_frequency_eV": 4.76, "rms_fermi_velocity_1e5_m_per_s": 7.51, "resistivity_times_mean_free_path_1e-16_ohm_m2": 17.9, "lowest_plasma_frequency_eV": 2.61, "highest_plasma_frequency_eV": 5.53, "resistivity_times_mean_free_path_along_best_axis_1e-16_ohm_m2": 13.9, "resistivity_times_mean_free_path_along_worst_axis_1e-16_ohm_m2": 42.8}, "structure": {"cell": {"a": 7.761, "c": 12.101}, "sites": [["Sr", "4d", 0, 0.5, 0.25], ["Sr", "4e", 0, 0, 0.1719], ["Ge", "8i", 0.3383, 0, 0], ["Ge", "16m", 0.1819, 0.1819, 0.3957]], "relaxed_in": "r²SCAN", "starting_structure": "a calculated one from the Materials Project"}, "ground_state": {"method": "r²SCAN", "program": "dft", "energy_above_hull_meV_per_atom": 144, "magnetic_order": "none"}, "notes_on_the_results": {"notes": ["The plasma frequency is 5.53 eV in the ab plane and 2.61 along c, with a root mean square of 4.76. On their own k-mesh, these sums have 0.35 states per eV and atom at the Fermi level.", "The resistivity times λ is 13.9 × 10⁻¹⁶ Ω m² in the ab plane and 42.8 along c, with a harmonic mean of 17.9.", "The remaining notes are on the crystal's structure and ground state.", "Another structure of this formula, one built by analogy with a form of BaGe₃, in space group P6_3/mmc, lies 11 meV per atom below the crystal."]}, "run_times": {"this_property": ["r²SCAN single point with band energies, 17 runs (16 atoms, 5×5×5 k-mesh): from 11 s (bands at 27 k-points) to 2.1 min (bands at 1,902 k-points) on 16 vCPUs (AMD EPYC), summing to 17 min.", "BoltzTraP2, band interpolation and Boltzmann transport, 6 runs (16 atoms, 6 bands): from 6 s (27 irreducible k-points) to 55 s (2,691 irreducible k-points) on 4 vCPUs (AMD EPYC), summing to 95 s.", "BoltzTraP2, band interpolation and Boltzmann transport (16 atoms, 6 bands, 7,610 irreducible k-points): 6.8 min on 32 vCPUs (Intel Xeon).", "Together these used 8.2 vCPU-hours."]}}